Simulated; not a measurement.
{"formula": "KGd2CuS4", "space_group": "Cmcm", "property": "Bader charges", "method": {"name": "r²SCAN, with Bader's analysis of the density", "program": "our DFT code", "known_error": "In our tests on over 100 crystals, our DFT code's and VASP's mean charges of an element differed by 0.01 e in the median, and by about 0.3 e at most, in perchlorates, where our DFT code's match a calculation with all the electrons."}, "notes": ["Sites are numbered by element in the order of the structure's list, and are given only where an element's atoms differ by 0.05 e or more.", "A Bader charge is not an oxidation state: in a salt it's usually smaller, and in an alloy it also counts how the atoms share the space.", "Our own script averages the atoms' charges, and gives any maximum of the density on a bond between two like atoms of a non-metal or metalloid to those atoms.", "The remaining notes are on the crystal's structure and ground state.", "The gap in r²SCAN is typically 20 to 30% too narrow, by our tests.", "r²SCAN can choose the wrong magnetic order, or give one to a crystal that really has none."], "values": {"mean_charges_e": {"K": 0.83, "Gd": 1.91, "Cu": 0.45, "S": -1.28}, "charges_of_unlike_sites_e": {"S1": -1.37, "S2": -1.19, "S3": -1.27}, "mean_basin_volumes_Å3": {"K": 20.3, "Gd": 16.6, "Cu": 13.6, "S": 29.8}}, "structure": {"cell": {"a": 3.986, "b": 13.591, "c": 13.768}, "sites": [["K", "4c", 0, 0.1078, 0.25], ["Gd", "8f", 0, 0.3655, 0.0623], ["Cu", "4c", 0, 0.8366, 0.25], ["S", "4a", 0, 0, 0], ["S", "4c", 0, 0.4293, 0.25], ["S", "8f", 0, 0.263, 0.6127]], "relaxed_in": "r²SCAN", "starting_structure": "a calculated one from the Materials Project"}, "ground_state": {"method": "r²SCAN", "program": "our DFT code", "energy_above_hull_meV_per_atom": 0, "magnetic_order": "antiferromagnetic"}, "run_times": {"this_property": ["Our DFT code, r²SCAN single point with Bader charges (16 atoms, 96 k-points, spin-polarised): 85 s on 16 vCPUs (AMD EPYC)."]}}